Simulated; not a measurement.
{"formula": "Sr3BiFe2O9", "space_group": "P-3m1", "property": "altermagnetism and spin splitting", "method": {"name": "r²SCAN+U (U = 2.5 eV on Fe)", "program": "dft", "known_error": "Its classing of a given order agreed with a second analysis for all 137 antiferromagnets in our tests, so it is as sure as the calculated order and structure."}, "notes": ["The values leave out spin–orbit coupling.", "The remaining notes are on the crystal's structure and ground state.", "r²SCAN+U can choose the wrong magnetic order, or give one to a crystal that really has none."], "caution": "The crystal's structure or ground state is in some doubt; see the notes after the results.", "structure": {"cell": {"a": 5.624, "c": 6.947}, "sites": [["Sr", "1a", 0, 0, 0], ["Sr", "2d", "1/3", "2/3", 0.3163], ["Bi", "1b", 0, 0, 0.5], ["Fe", "2d", "1/3", "2/3", 0.8438], ["O", "3e", 0.5, 0, 0], ["O", "6i", 0.1711, 0.8289, 0.676]], "relaxed_in": "r²SCAN+U (U = 2.5 eV on Fe)", "starting_structure": "a calculated one from the Alexandria database"}, "values": {"is_altermagnet": false, "largest_spin_moment_within_a_sphere_μB": 3.72}, "ground_state": {"method": "r²SCAN+U", "program": "dft", "energy_above_hull_meV_per_atom": 37, "magnetic_order": "antiferromagnetic"}, "notes_on_the_results": {"notes": ["In the calculated order, spins are parallel out to 5.62 Å, and opposed in all of the Fe–Fe pairs at 5.78 Å and in none at 6.85 Å. The real crystal's pattern can be another.", "It isn't an altermagnet, since a translation takes one spin's atoms to the other's, which makes the two spins' bands the same at every k-point. None of the orders that were searched is one.", "The remaining notes are on the crystal's structure and ground state.", "The Fe ions lie on a symmetry axis and, by a rough count from the net moment, may have their d level partly filled, and no run started from a Jahn–Teller distortion that alternates from ion to ion. So r²SCAN+U could have missed a gap that needs such a distortion, or an order of the orbitals or charges.", "The ground state's Fermi level lies about 0.5 eV below a gap of about 0.8 eV, with 2 holes between them for every 30 atoms.", "The crystal comes out as a metal with its U, which suits insulators: a U favours moments, and an order of charges or orbitals that would open a gap can be missed."]}}